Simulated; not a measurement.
{"formula": "Pd4Cu3Zn2", "space_group": "P-3m1", "property": "plasma frequency and Fermi velocity", "method": {"name": "r²SCAN", "program": "The DFT code and BoltzTraP2 26.3.1", "known_error": "In our tests on 28 metals, its plasma frequencies missed the measured ones by 13% in the median and were mostly too high, most of all in the magnets Fe and FeSn, at 1.7 and 2.6 times the measured."}, "notes": ["BoltzTraP2 interpolated the bands from 1233 irreducible k-points. The sums over the Fermi surface are at 300 K, without spin–orbit coupling. The plasma frequency is Drude's, unscreened. All electrons are taken to have one mean free path λ, which isn't calculated. Correlations that make electrons heavier are left out."], "values": {"plasma_frequency_eV": 6.28, "rms_fermi_velocity_1e5_m_per_s": 8.17, "resistivity_times_mean_free_path_1e-16_ohm_m2": 10.5, "lowest_plasma_frequency_eV": 5.96, "highest_plasma_frequency_eV": 6.44, "resistivity_times_mean_free_path_along_best_axis_1e-16_ohm_m2": 10.2, "resistivity_times_mean_free_path_along_worst_axis_1e-16_ohm_m2": 11.0}, "structure": {"cell": {"a": 4.203, "c": 7.868}, "sites": [["Pd", "2c", 0, 0, 0.3277], ["Pd", "2d", "1/3", "2/3", 0.1126], ["Cu", "1a", 0, 0, 0], ["Cu", "2d", "1/3", "2/3", 0.4616], ["Zn", "2d", "1/3", "2/3", 0.7799]], "relaxed_in": "r²SCAN", "starting_structure": "a calculated one from the Alexandria database"}, "ground_state": {"method": "r²SCAN", "program": "dft", "energy_above_hull_meV_per_atom": 52, "magnetic_order": "none"}, "notes_on_the_results": {"notes": ["The plasma frequency is 6.44 eV in the ab plane and 5.96 along c, with a root mean square of 6.28. On their own k-mesh, these sums have 0.30 states per eV and atom at the Fermi level.", "The resistivity times λ is 10.2 × 10⁻¹⁶ Ω m² in the ab plane and 11.0 along c, with a harmonic mean of 10.5.", "The remaining notes are on the crystal's structure and ground state.", "The crystal's relaxation began in space group C2/m with 9 atoms in the primitive cell, and ended within 0.03 Å of the higher symmetry of space group P-3m1."]}, "run_times": {"this_property": ["r²SCAN single point with band energies, 6 runs (9 atoms, 360 k-points): from 9 s (bands at 168 k-points) to 39 s (bands at 464 k-points) on 16 vCPUs, summing to 2.1 min.", "BoltzTraP2, band interpolation and Boltzmann transport, 3 runs (9 atoms, 4 bands): from 12 s (464 irreducible k-points) to 14 s (1,233 irreducible k-points) on 4 vCPUs (AMD EPYC), summing to 40 s.", "Together these used 37 vCPU-minutes."]}}